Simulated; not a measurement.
{"formula": "Ag2Hg7P8Br6", "space_group": "C2/m", "property": "spin–orbit splittings at the band edges", "method": {"name": "r²SCAN with spin–orbit coupling", "program": "dft", "known_error": "In our tests on 11 semiconductors with no atom heavier than tellurium, r²SCAN's split-off energies were typically 5% under the measured ones (in Carrier and Wei, arXiv:cond-mat/0403409), while its gaps are usually too narrow, and its spin splittings have had only one test against measurement (Sakano et al., arXiv:1205.3005)."}, "notes": ["The bands, and so the gap, were made self-consistent with spin–orbit coupling, with no atom moved.", "The crystal has an inversion, which with time reversal keeps every level twofold, so no band's spins are split.", "Coordinates of k are in the reciprocal axes of the conventional cell.", "The remaining notes are on the crystal's structure and ground state.", "r²SCAN puts Cu's and Ag's filled d levels too high, so such a compound's gap is typically 0.6 to 1.1 eV too narrow, and can close."], "values": {"r²SCAN_gap_without_the_coupling_eV": 1.01, "r²SCAN_gap_with_the_coupling_eV": 1.01, "valence_top_at": "near k = (0, 0.5, 0.5)", "conduction_bottom_at": "near k = (0.75, 0, −0.42)", "valence_spin_splitting_meV": 0, "valence_spin_splitting_coefficient_α_eV_Å": 0, "conduction_spin_splitting_meV": 0, "conduction_spin_splitting_coefficient_α_eV_Å": 0}, "structure": {"cell": {"a": 12.947, "b": 11.004, "c": 8.174, "beta": 101.17}, "sites": [["Ag", "4e", 0.25, 0.25, 0], ["Hg", "2c", 0, 0, 0.5], ["Hg", "4i", 0.2724, 0, 0.3701], ["Hg", "8j", 0.0511, 0.3186, 0.2637], ["P", "4i", 0.0862, 0, 0.2463], ["P", "4i", 0.4367, 0, 0.568], ["P", "8j", 0.0808, 0.1569, 0.0764], ["Br", "4i", 0.3549, 0, 0.0423], ["Br", "8j", 0.1575, 0.2057, 0.6481]], "relaxed_in": "r²SCAN", "starting_structure": "a measured one from the Crystallography Open Database"}, "ground_state": {"method": "r²SCAN", "program": "dft", "energy_above_hull_meV_per_atom": 0, "magnetic_order": "none"}, "notes_on_the_results": {"notes": ["Without the coupling, neither edge is a threefold level that lies clear of the other bands, so no split-off energy is given."]}, "run_times": {"this_property": ["r²SCAN+SOC single point with band energies (23 atoms, 18 k-points, with a search for the band edges over many further k-points): 47 s on 16 vCPUs (AMD EPYC)."]}}